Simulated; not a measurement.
{"formula": "ScNbO4", "space_group": "C2/m", "property": "refractive index and optical absorption", "method": {"name": "r²SCAN by independent particles, moved to HSE06's gap, without excitons, local fields, phonons or spin–orbit coupling", "program": "dft", "known_error": "In our tests on 54 crystals with direct gaps over 1.2 eV, it missed the refractive index measured below the gap by 3% on average, while Abbe numbers were about a quarter too high, and absorption near the edge was often only half the measured."}, "notes": ["The onsets share the error of HSE06's gap. In our tests on 35 oxides of early transition metals to which it gave over 4 eV, HSE06's gap was always wider than the measured one, mostly an edge of absorption, by 1.0 eV on average.", "Coordinates of k are in the reciprocal axes of the conventional cell.", "The remaining notes are on the crystal's structure and ground state.", "In a wide-gap oxide of Ti, V, Nb, Ta, Mo or W, the gap in r²SCAN is typically 0 to 15% below the measured edge of absorption, by our tests."], "structure": {"cell": {"a": 12.87, "b": 3.901, "c": 6.855, "beta": 107.11}, "sites": [["Sc", "4i", 0.1982, 0, 0.3022], ["Nb", "4i", 0.1015, 0, 0.7195], ["O", "4i", 0.0517, 0, 0.3658], ["O", "4i", 0.1358, 0, 0.9945], ["O", "4i", 0.25, 0, 0.6445], ["O", "4i", 0.3698, 0, 0.3013]], "relaxed_in": "r²SCAN", "starting_structure": "a calculated one from the Open Quantum Materials Database"}, "values": {"refractive_index_at_long_wavelengths": 2.02, "electronic_permittivity": 4.07, "refractive_index_at_589_nm": 2.07, "refractive_index_at_589_nm_by_polarisation": {"at 20° from a": 2.03, "along b": 2.07, "at 37° from c": 2.09}, "birefringence_at_long_wavelengths": 0.06, "birefringence_at_589_nm": 0.066, "abbe_number": 31, "onset_of_direct_absorption_at_1_per_μm_eV": 5.33, "onset_above_band_gap_eV": 0.51, "onset_of_direct_absorption_at_10_per_μm_eV": 5.53, "direct_absorption_at_589_nm_per_μm": 0, "efficiency_of_an_ideal_solar_cell_0.5_μm_thick_by_direct_absorption_percent": 0.0}, "ground_state": {"method": "r²SCAN", "program": "dft", "energy_above_hull_meV_per_atom": 21, "magnetic_order": "none"}, "notes_on_the_results": {"notes": ["Every transition is moved up by 1.11 eV, which makes the least direct gap 5.32 eV, as in HSE06. The band gap in HSE06 is 4.81 eV, and without phonons nothing is absorbed between the two.", "The transition across r²SCAN's least direct gap, at the zone-boundary point k = (0, 0, 0.5), is weak: its Kane energy 2|p|²/m is 0.97 eV, as a mean over polarisations. That is summed over the 2 transitions within about 0.03 eV of the lowest. The first transition at that point whose mean Kane energy is 1 eV or more lies 0.80 eV higher.", "Some polarisation reaches 1 per μm at 5.32 eV, and at 5.59 eV all of them do, a spread of 0.27 eV. The first polarisation lies along b and the last at 27° from a, 90° apart.", "Up to 12 eV, the mean ε₂, smoothed, has peaks of 8.0 at 6.8 eV and 6.4 at 10.2 eV.", "The remaining notes are on the crystal's structure and ground state.", "The crystal lies 21 meV per atom above another structure of this formula, one from the Materials Project in space group P2/c."]}, "run_times": {"this_property": ["HSE06 single point with band energies (12 atoms, 36 k-points, bands at 6 k-points): 14 s on 16 vCPUs (AMD EPYC).", "r²SCAN single point with independent-particle optics, 2 runs (12 atoms, 108 k-points): 15 s (1 k-point for the optics, 42 empty bands) and 3.5 min (56 empty bands) on 4 vCPUs (AMD EPYC).", "Together these used 19 vCPU-minutes."]}}